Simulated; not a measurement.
{"formula": "V12Au3Si", "space_group": "Pmmm", "property": "Mössbauer parameters", "of": {"nucleus": "197Au"}, "method": {"name": "r²SCAN", "program": "dft", "known_error": "Those of linear gold(I) were 11 to 38% too small, and those of square-planar gold(III) up to 1.9 mm/s off, most of all where the measured one is near zero. These runs use the DFT code's usual PAW data, as the ground state did."}, "notes": ["The hyperfine field rests on the calculated magnetic order, leaves out its orbital and dipolar parts, which can be as large, and isn't given as a value. It has hardly been tested at this nucleus, and may be several times off.", "Spin–orbit coupling is left out, which can move the gradients at and beside Au. In our tests it moved some heavy elements' by next to nothing, and Bi's in Bi₂Se₃ by over half.", "The gradients are those of the magnetic state, whose order, uneven filling of the orbitals or slight distortion can give a site a gradient or an asymmetry that the structure's symmetry forbids.", "The line was fitted to shifts from −1.47 to +2.45 mm/s, so one outside that range may be further off.", "The remaining notes are on the crystal's structure and ground state.", "r²SCAN can give a metal moments that are too large, or that the real one lacks, and can choose the wrong order."], "caution": "The crystal's structure or ground state is in some doubt; see the notes after the results.", "structure": {"cell": {"a": 4.815, "b": 4.841, "c": 9.658}, "sites": [["V", "2i", 0.2495, 0, 0], ["V", "2j", 0.2627, 0, 0.5], ["V", "2r", 0, 0.5, 0.1243], ["V", "2r", 0, 0.5, 0.375], ["V", "4v", 0.5, 0.2541, 0.2616], ["Au", "1f", 0.5, 0.5, 0], ["Au", "2q", 0, 0, 0.2504], ["Si", "1h", 0.5, 0.5, 0.5]], "relaxed_in": "r²SCAN", "starting_structure": "a calculated one from the Alexandria database"}, "values": {"sites": {"Au1": {"isomer_shift_mm_per_s": null, "quadrupole_splitting_mm_per_s": -0.51, "Vzz_1e21_V_per_m2": -4.44, "asymmetry": 0.73, "Vzz_axis": "at 22° to its shortest bond (to V)", "contact_hyperfine_field_T": null}, "Au2": {"isomer_shift_mm_per_s": null, "quadrupole_splitting_mm_per_s": 0.32, "Vzz_1e21_V_per_m2": 3.01, "asymmetry": 0.33, "Vzz_axis": "towards a neighbouring V", "contact_hyperfine_field_T": null}}}, "ground_state": {"method": "r²SCAN", "program": "dft", "energy_above_hull_meV_per_atom": 12, "magnetic_order": "antiferromagnetic"}, "notes_on_the_results": {"notes": ["The parameters are for atoms at rest. Velocities are for the γ ray of 77.3 keV. The splitting has the sign of eQVzz, for the ground level's tabulated quadrupole moment Q of +547 mb (Stone, IAEA, INDC(NDS)-0833, 2021). A site's number counts its element's sites in the structure's order.", "At Au1 the isomer shift comes out as +6.19 mm/s.", "At Au1 the calculation gives a contact hyperfine field of zero.", "At Au2 the isomer shift comes out as +6.26 mm/s.", "At Au2 the calculation gives a contact hyperfine field of size 18.8 T.", "By Löwdin's projections in the DFT code, Au1's d orbitals hold 9.44 electrons, and dxy + dx²−y² − (dxz + dyz)/2 − dz² is +0.02, with z along the axis of Vzz; Au2's d orbitals hold 9.42 electrons, and dxy + dx²−y² − (dxz + dyz)/2 − dz² is 0.00, with z along the axis of Vzz. These counts move charge from anions to cations, so they compare only between sites with like neighbours, and to about 0.03 electron. A positive imbalance makes Vzz more positive, but uneven p orbitals, which aren't counted, often outweigh it.", "The isomer shift is against a source in Pt, from the density at the nucleus by a straight line that is fitted to the measured shifts of 12 sites. It misses those by nearly a fifth of their range, so the shift isn't given as a value.", "The remaining notes are on the crystal's structure and ground state.", "In its magnetic order, a distortion shifts atoms by up to 0.03 Å, which is averaged out in the structure that is given."]}, "run_times": {"this_property": ["r²SCAN single point with electric field gradients (16 atoms, 858 k-points, spin-polarised): 9.7 min on 16 vCPUs (Intel Xeon).", "r²SCAN single point with electric field gradients on a coarser k-mesh as a check (16 atoms, 384 k-points, spin-polarised): 3.8 min on 16 vCPUs (Intel Xeon).", "r²SCAN single point (16 atoms, 384 k-points, spin-polarised): 3.5 min on 16 vCPUs (AMD EPYC).", "Together these used 4.5 vCPU-hours."]}}